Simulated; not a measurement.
{"formula": "CsErZnTe3", "space_group": "Cmcm", "property": "formation and cohesive energy", "units": {"formation energy": "eV per atom"}, "notes": ["The measured volume is a single paper's, mostly at room temperature, and other papers' can differ from it by 1 or 2%.", "These energies are for 0 K, without zero-point motion, and without spin–orbit coupling unless their method names it.", "The starting structure is a measured one from the Crystallography Open Database, with 12 atoms in the primitive cell.", "Our PAW files hold the 4f electrons of Er in the core, as those of a trivalent ion, so its 4f moments and levels are left out unless a method treats that shell by name.", "A method without structure_from relaxed the crystal itself. Its time sums all of its runs on this crystal, with any search of magnetic orders. A method with structure_from starts from that ground state, whose runs its time leaves out, and so does one with relaxed_again_from, which then relaxes the crystal by its own method. Runs on elements and free atoms, which many crystals share, are mostly left out too. Machines differ, so like runs' times can differ severalfold. K-points are counted before symmetry."], "calculated": {"the local density approximation": [{"method": "LDA", "program": "our DFT code", "notes": ["Its PAW files were made for PBE, and in tests two programs' LDA formation energies typically differed by 0.01 eV per atom, and by 0.02 in oxides."], "values": {"formation energy": -1.082}, "volume_above_measured_percent": -6.3, "vCPU_hours": 0.14, "longest_run": "Our DFT code, LDA relaxation (12 atoms, 24 k-points, 7 steps): 58 s on 4 vCPUs (AMD EPYC)"}], "GGAs": [{"method": "AM05", "program": "VASP 6.6.1", "values": {"formation energy": -1.059}, "volume_above_measured_percent": 2.0}, {"method": "BLYP", "program": "our DFT code", "values": {"formation energy": -1.166}, "volume_above_measured_percent": 15.4, "vCPU_hours": 0.42, "longest_run": "Our DFT code, BLYP relaxation (12 atoms, 24 k-points, 11 steps): 3.4 min on 4 vCPUs (Intel Xeon)"}, {"method": "PBE", "program": "VASP 6.6.1", "values": {"formation energy": -1.096}, "volume_above_measured_percent": 6.4}, {"method": "PBE", "program": "our DFT code", "values": {"formation energy": -1.099}, "volume_above_measured_percent": 6.3, "vCPU_hours": 0.22, "longest_run": "Our DFT code, PBE relaxation (12 atoms, 24 k-points, 8 steps): 48 s on 4 vCPUs (AMD EPYC)"}, {"method": "PBEsol", "program": "our DFT code", "values": {"formation energy": -1.071}, "volume_above_measured_percent": -1.4, "vCPU_hours": 0.17, "longest_run": "Our DFT code, PBEsol relaxation (12 atoms, 24 k-points, 11 steps): 60 s on 4 vCPUs (AMD EPYC)"}, {"method": "PBEsol", "program": "VASP 6.6.1", "values": {"formation energy": -1.067}, "volume_above_measured_percent": -1.2}, {"method": "revPBE", "program": "our DFT code", "values": {"formation energy": -1.112}, "volume_above_measured_percent": 12.2, "vCPU_hours": 0.23, "longest_run": "Our DFT code, revPBE relaxation (12 atoms, 24 k-points, 10 steps): 70 s on 4 vCPUs (AMD EPYC)"}, {"method": "RPBE", "program": "our DFT code", "values": {"formation energy": -1.105}, "volume_above_measured_percent": 13.9, "vCPU_hours": 0.27, "longest_run": "Our DFT code, RPBE relaxation (12 atoms, 24 k-points, 11 steps): 1.8 min on 4 vCPUs (AMD EPYC)"}], "GGAs with dispersion forces": [{"method": "BEEF-vdW", "program": "VASP 6.6.1", "values": {"formation energy": -1.107}, "volume_above_measured_percent": 8.1}, {"method": "optB86b-vdW", "program": "VASP 6.6.1", "values": {"formation energy": -1.109}, "volume_above_measured_percent": -0.2}, {"method": "optB88-vdW", "program": "VASP 6.6.1", "values": {"formation energy": -1.143}, "volume_above_measured_percent": 1.8}, {"method": "PBE+D3", "program": "our DFT code", "values": {"formation energy": -1.067}, "volume_above_measured_percent": -1.0, "vCPU_hours": 0.18, "longest_run": "Our DFT code, PBE+D3 relaxation (12 atoms, 24 k-points, 12 steps): 65 s on 4 vCPUs (AMD EPYC)"}, {"method": "rev-vdW-DF2", "program": "VASP 6.6.1", "values": {"formation energy": -1.098}, "volume_above_measured_percent": 0.2}, {"method": "revPBE+D3", "program": "our DFT code", "values": {"formation energy": -1.033}, "volume_above_measured_percent": -1.8, "vCPU_hours": 0.21, "longest_run": "Our DFT code, revPBE+D3 relaxation (12 atoms, 24 k-points, 13 steps): 1.9 min on 4 vCPUs (AMD EPYC)"}, {"method": "rVV10", "program": "VASP 6.6.1", "values": {"formation energy": -1.073}, "volume_above_measured_percent": 3.1}, {"method": "vdW-DF-cx", "program": "VASP 6.6.1", "values": {"formation energy": -1.091}, "volume_above_measured_percent": -1.5}, {"method": "vdW-DF2", "program": "VASP 6.6.1", "values": {"formation energy": -1.139}, "volume_above_measured_percent": 12.1}, {"method": "vdW-DF3-opt2", "program": "VASP 6.6.1", "values": {"formation energy": -1.095}, "volume_above_measured_percent": -0.8}], "meta-GGAs": [{"method": "LAK", "program": "VASP 6.6.1", "values": {"formation energy": -1.222}, "volume_above_measured_percent": 7.9}, {"method": "MS2", "program": "VASP 6.6.1", "values": {"formation energy": -1.12}, "volume_above_measured_percent": 2.1}, {"method": "revTPSS", "program": "VASP 6.6.1", "notes": ["In our tests this functional took one or more elements, which it isn't run on, to energies that seem too low by over 0.1 eV per atom. A compound could do the same."], "values": {"formation energy": -1.114}, "volume_above_measured_percent": 2.6}, {"method": "r²SCAN", "program": "our DFT code", "values": {}, "volume_above_measured_percent": 3.9}, {"method": "r²SCAN", "program": "VASP 6.6.1", "values": {}, "volume_above_measured_percent": 3.9}, {"method": "r²SCAN+D3", "program": "our DFT code", "values": {"formation energy": -1.292}, "volume_above_measured_percent": 0.6, "vCPU_hours": 0.21, "longest_run": "Our DFT code, r²SCAN+D3 single point (12 atoms, 24 k-points, spin-polarised): 41 s on 4 vCPUs (Intel Xeon)"}, {"method": "r²SCAN+D4", "program": "our DFT code", "values": {}, "volume_above_measured_percent": 1.9, "vCPU_hours": 0.19, "longest_run": "Our DFT code, r²SCAN+D4 relaxation (12 atoms, 24 k-points, 7 steps): 32 s on 4 vCPUs (AMD EPYC)"}, {"method": "r²SCAN+rVV10", "program": "our DFT code", "values": {}, "volume_above_measured_percent": 0.1}, {"method": "SCAN", "program": "VASP 6.6.1", "values": {"formation energy": -1.207}, "volume_above_measured_percent": 2.6}, {"method": "r²SCAN+rVV10, corrected for spin–orbit coupling", "program": "our DFT code", "structure_from": "r²SCAN+rVV10", "spin_orbit_shift_from": {}, "values": {}}, {"method": "r²SCAN, corrected for spin–orbit coupling", "program": "our DFT code", "structure_from": "r²SCAN", "spin_orbit_shift_from": {}, "values": {}}], "hybrid functionals": [{"method": "B3LYP", "program": "our DFT code", "values": {}, "volume_above_measured_percent": 12.0, "vCPU_hours": 5.2, "longest_run": "Our DFT code, B3LYP relaxation (12 atoms, 20 k-points, 9 steps): 17 min on 16 vCPUs (AMD EPYC)"}, {"method": "HSE06", "program": "our DFT code", "values": {}, "volume_above_measured_percent": 4.9, "vCPU_hours": 3.8, "longest_run": "Our DFT code, HSE06 relaxation (12 atoms, 20 k-points, 6 steps): 9.8 min on 16 vCPUs (AMD EPYC)"}, {"method": "HSE06+D3", "program": "our DFT code", "values": {"formation energy": -1.275}, "volume_above_measured_percent": -4.9, "vCPU_hours": 2.0, "longest_run": "Our DFT code, HSE06+D3 relaxation (12 atoms, 20 k-points, 6 steps): 5.4 min on 16 vCPUs (AMD EPYC)"}, {"method": "HSEsol", "program": "our DFT code", "values": {}, "volume_above_measured_percent": -0.3, "vCPU_hours": 2.9, "longest_run": "Our DFT code, HSEsol relaxation (12 atoms, 20 k-points, 7 steps): 8.2 min on 16 vCPUs (AMD EPYC)"}, {"method": "PBE0", "program": "our DFT code", "values": {}, "volume_above_measured_percent": 4.7, "vCPU_hours": 2.7, "longest_run": "Our DFT code, PBE0 relaxation (12 atoms, 20 k-points, 6 steps): 6.9 min on 16 vCPUs (AMD EPYC)"}, {"method": "r²SCAN0", "program": "our DFT code", "values": {}, "volume_above_measured_percent": 3.6, "vCPU_hours": 3.4, "longest_run": "Our DFT code, r²SCAN0 relaxation (12 atoms, 20 k-points, 4 steps): 9.7 min on 16 vCPUs (AMD EPYC)"}, {"method": "r²SCANh", "program": "our DFT code", "values": {}, "volume_above_measured_percent": 3.8, "vCPU_hours": 4.1, "longest_run": "Our DFT code, r²SCANh relaxation (12 atoms, 20 k-points, 4 steps): 11 min on 16 vCPUs (AMD EPYC)"}, {"method": "HSE06, corrected for spin–orbit coupling", "program": "our DFT code", "structure_from": "HSE06", "spin_orbit_shift_from": {}, "values": {}}]}, "without_a_value": [{"methods": ["HSE06 in VASP"], "why": "Our set-up doesn't run it."}, {"methods": ["r²SCAN in ABINIT"], "why": "Our set-up doesn't run it."}, {"methods": ["r²SCAN-L in VASP"], "why": "Our set-up doesn't run it."}, {"methods": ["OFR2 in VASP"], "why": "Our set-up doesn't run it."}], "notes_on_the_results": {"notes_on_several_methods": [{"methods": ["r²SCAN", "r²SCAN+D4", "r²SCAN+rVV10", "r²SCAN+rVV10, corrected for spin–orbit coupling", "r²SCAN, corrected for spin–orbit coupling"]}]}}